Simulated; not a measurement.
{"formula": "ZrS2", "space_group": "P6_3mc", "property": "core-level shift in X-ray photoemission", "of": {"line": "Zr 3d", "reference": "zirconium, in space group 194"}, "method": {"name": "r²SCAN without spin–orbit coupling, with a core electron taken out of one atom in a supercell of 54 atoms, and the valence electrons relaxed (ΔSCF). Our own script subtracts the reference crystal's result", "program": "VASP 6.6.1, with our DFT code and pydefect 0.10.1 for a charged supercell's images", "known_error": "In our tests on 31 lines of mostly covalent crystals with a gap and no oxygen or halogen, it missed the measured shifts by 0.3 eV on average, usually too high, and by about 0.9 in diamond, AlN and ZnS, while in ionic oxides most shifts were about 1 eV too high."}, "notes": ["The hole leaves the supercell charged. The screening part includes a correction of +0.23 eV for its periodic images, with the electrons' permittivity of 4.7 to 9.4 that our DFT code gives in r²SCAN.", "Counted from the valence band's top, as the known error's measurements of such crystals are too, a shift tells as much of that top as of the atom's charge. Counted from the Fermi level, as most spectra are, the line would lie higher by up to that top's real distance from the conduction band. The top is r²SCAN's, whose error differs between kinds of state, so a small shift between two crystals with unlike tops may be the functional's.", "A positive shift is a higher binding energy than the reference's. The initial-state part is from the level's depth in the ground state, and the screening part is positive where the hole is screened less well than in the reference. Satellites, vibrations and surfaces are left out.", "The level's depth is from the crystal's own cell, and the screening part from two runs of the supercell with the same settings, with the hole and without. There the hole's atom is a species of its own, and the others may have softer PAW files.", "The reference was calculated at its measured structure.", "The remaining notes are on the crystal's structure and ground state.", "The gap in r²SCAN+rVV10 is typically 20 to 30% too narrow, by our tests."], "values": {"binding_energy_from_the_valence_band_top_eV": 180.32, "binding_energy_shift_eV": 1.52, "initial_state_part_eV": 0.42, "screening_part_eV": 1.1, "counted_from": "the valence band's top", "reference_counted_from": "the Fermi level"}, "structure": {"cell": {"a": 3.677, "c": 11.854}, "sites": [["Zr", "2b", "1/3", "2/3", 0], ["S", "2a", 0, 0, 0.1216], ["S", "2b", "1/3", "2/3", 0.3785]], "relaxed_in": "r²SCAN+rVV10", "starting_structure": "a calculated one from the Open Quantum Materials Database"}, "ground_state": {"method": "r²SCAN+rVV10", "program": "our DFT code", "energy_above_hull_meV_per_atom": 0, "magnetic_order": "none"}, "run_times": {"this_property": ["Our DFT code, r²SCAN DFPT permittivity and Born charges with their ground state (6 atoms, 192 k-points, 576-point k-mesh for the density and further k-points of its own for the field's response): 59 s on 4 vCPUs (AMD EPYC).", "pydefect, image-charge correction: 2 s on 4 vCPUs (AMD EPYC).", "Its runs, timed or not, include those on its reference."]}}